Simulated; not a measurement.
{"formula": "AgMg2InTe4", "space_group": "I-42m", "property": "point defect", "of": {"defect": "Mg on In's site"}, "method": {"name": "HSE06 supercell at one k-point, with the atoms held where r²SCAN+rVV10 left them after a search in PBEsol, and corrected for its size", "program": "VASP 6.6.1, with our DFT code for the band gap and the permittivities, and pydefect 0.10.1 for the correction", "known_error": "This sort of defect wasn't checked systematically, but donors' levels deeper than 0.1 eV were 0.3 eV from measured ones on average, and anion vacancies' 0.5 eV."}, "notes": ["Charges from +1 to −1 were calculated, in a supercell of 48 atoms whose images lie 12.1 Å apart. There, at one mean-value k-point, away from Γ, VASP relaxed seven defect structures with PBEsol, and then, with r²SCAN+rVV10, the best at each charge that the defect held. A relaxation stops, often at its first step in the second functional, once it is predicted to gain under 4 meV more in the first or 8 meV in the second, and that gain is counted. One that runs out of steps may have up to 50 meV left. The size correction (after Kumagai and Oba) uses a static permittivity of 8.8 to 9.1 by axis.", "Only the nearest neighbours are listed, so longer bonds may be left out.", "A shallow level's depth isn't the hybrid's own, since the model takes its mass and permittivity from the study in r²SCAN.", "The remaining notes are on the crystal's structure and ground state.", "r²SCAN+rVV10 puts Cu's and Ag's filled d levels too high, so such a compound's gap is typically 0.6 to 1.1 eV too narrow, and can close.", "With spin–orbit coupling a gap in r²SCAN+rVV10 is usually too narrow, so it needn't be nearer the real one than the gap without."], "caution": "Some of these results are doubtful; see the notes after them.", "values": {"host_band_gap_eV": 2.06, "stable_charges": [0, -1], "transition_levels": [{"charges": "0/-1", "above_valence_band_eV": 0.15, "below_conduction_band_eV": 1.91, "kind": "shallow acceptor"}]}, "structure": {"cell": {"a": 6.484, "c": 12.718}, "sites": [["Ag", "2a", 0, 0, 0], ["Mg", "4d", 0, 0.5, 0.25], ["In", "2b", 0, 0, 0.5], ["Te", "8i", 0.2496, 0.2496, 0.1259]], "relaxed_in": "r²SCAN+rVV10", "starting_structure": "a calculated one from the Alexandria database"}, "ground_state": {"method": "r²SCAN+rVV10", "program": "our DFT code", "energy_above_hull_meV_per_atom": 9, "magnetic_order": "none"}, "notes_on_the_results": {"notes": ["VASP then ran HSE06 on two of the defect's structures and on the perfect cell, with the atoms held. Those are the states that were stable in r²SCAN or might become so, and the hybrid hasn't tested any other charge. The valence-band top is the perfect cell's highest level, moved by r²SCAN's step from its k-point to the true top, and the gap of 2.1 eV is HSE06's by our DFT code. These values leave out spin–orbit coupling, which narrows the ground state's gap by 0.22 eV.", "As the Fermi level rises through the gap, the defect's charge goes from 0 to −1. (0/−1) is shallow: no deeper state of its hole was found, and a hydrogen-like model with a calculated band mass of 0.87 free-electron masses binds it by roughly 0.15 eV. No positive state was found to be stable in the gap.", "Counting from the valence-band top, the study from r²SCAN+rVV10's energies, in the same gap, has (0/−1) shallow, about 0.15 eV from the valence-band top by a hydrogen-like model.", "At a charge of −1, it has 4 Te at 2.77 Å, where In had 4 Te at 2.80 Å.", "In HSE06 some of the charge is in a band at a charge of 0, so that state is left out.", "These further numbers aren't settled. A state at a charge of 0 isn't counted, since some of the charge is in a band. If it is counted, then by HSE06's own states, at 0 and −1, (0/−1) lies 0.25 eV above the valence-band top. The energy of so spread a hole depends on the cell. At its one k-point, the perfect crystal's highest filled level lies 0.07 eV below the valence-band top, and the hole gains up to 0.08 eV by exchange with itself."]}, "run_times": {"this_property": ["Our DFT code, r²SCAN single point, 2 runs (8 atoms): 8 s (32 k-points) and 9 s (147 k-points) on 4 vCPUs.", "Our DFT code, r²SCAN single point with band energies, 3 runs (8 atoms): from 5 s (32 k-points, bands at 3 k-points) to 9 s (32 k-points, bands at 39 k-points) on 4 vCPUs, summing to 22 s.", "Our DFT code, HSE06 single point with band energies (8 atoms, 32 k-points, bands at 1 k-point): 38 s on 16 vCPUs (AMD EPYC).", "Our DFT code, r²SCAN DFPT Γ-point phonons, permittivity and Born charges with their ground state (8 atoms, 75 k-points, 7×7×7 k-mesh for the density and further k-points of its own for the field's response): 67 s on 16 vCPUs (AMD EPYC).", "pydefect, finite-size charge corrections, 7 runs: 2 to 3 s each on 4 vCPUs, summing to 15 s.", "Its runs, timed or not, include those on the perfect crystal, and the semilocal search for the defect's structures."]}}